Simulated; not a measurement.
{"property": "formation energy and charge levels of a defect in a 2D semiconductor or insulator", "host": "monolayer MoS₂ (2H) under 2% biaxial compression", "formula": "MoS2", "defect": "the atoms of OH on a site of S", "symbol": "OH_S", "series": ["Groups on a site of S, in monolayer MoS₂ under 2% biaxial compression, with what is put in changing", "OH_S in monolayer MoS₂, with the biaxial strain changing"], "method": "Plane-wave PAW DFT in our DFT code, on a free-standing monolayer that repeats only in its plane, with no symmetry and no vibrations. r²SCAN+rVV10 made 72 rough relaxations in a cell of 48 sites at one k-point, from different sites, remade bonds, random moves and net spins, and from the lowest neutral shapes among 120 relaxations in a learned potential. The search had no starts from the learned potential PET-MAD. In 3,051 other cases its starts gave a neutral form over 0.1 eV (4% of a typical gap) below the other first starts' in 1.0%, and such a form of another defect in 2.4%. That test covered only neutral states. r²SCAN+rVV10 relaxed the lowest few at each charge in the main cell of 108 sites at Γ, and HSE06, which has no dispersion here, relaxed the lowest few of those, and each charge's shape at the next. r²SCAN+rVV10 also tried HSE06's lowest. rev-vdW-DF2 relaxed only r²SCAN+rVV10's lowest, or failing that HSE06's. Each of these three functionals has its own lattice, which is strained and held. Forces were brought under 0.025 eV/Å. The charges from −2 to +2 were tried. The screened hybrid is a single point on HSE06's structure. It is r²SCAN with a share of exact exchange that follows the sheet's calculated screening, from 6% at short range to 100% at long range. Spin–orbit coupling is only in the values that name it, which are single points with any moment along the normal. Each listed charge's lowest state in the main cell was tested by our DFT code's search for lower electronic states. A charged cell is corrected to a lone defect by our own form of the dielectric-slab correction (after Komsa and others, Phys. Rev. X 4, 031044), with r²SCAN+rVV10's static polarisabilities and the far atoms' potentials.", "lab_check_and_known_error": "This kind missed its lab check for levels, sites and ionisation energies, and passed it for the type of doping. The levels were measured by tunnelling in Mo and W dichalcogenides on substrates, while these sheets are free, and are themselves uncertain by 0.1 to 0.35 eV. With spin–orbit shifts added, HSE06's one-electron levels missed 21 measured depths by 0.30 eV on average (14% of the gap, against a mark of 10%), mostly by being shallower, and ordered 87% of clearly different pairs rightly. Its charge transition levels missed 12 by 0.29 eV (15%), the screened hybrid's by 0.27 (14%), and both ordered only 55% rightly. HSE06 had the measured type of doping in 24 of 26 cases, and the site, shape or spin in 10 of 14, some of them measured on thicker crystals, and two hosts' ionisation energies missed by 3% on average. Before doubtful measurements were set aside those were 25 of 29, 10 of 15 and, for three hosts, 6%. No formation energy was checked against a measurement. In r²SCAN+rVV10, and mostly in Mo and W dichalcogenides, a cell about twice as large moved formation energies and levels by 0.02 eV on average (under 1% of the mean energy or gap), though a shallow carrier's can move by 0.2. In that functional VASP repeated 49 formation energies to 0.02 eV on average (0.7% of their mean size), and 99 levels to under 0.01 eV (0.3% of the gap). In 59 cases from across this kind, a search with three times the starts found an HSE06 state that was over 0.1 eV lower (4% of a typical gap) at 10 of 195 charges, by up to 0.85 eV, though at none in a Mo or W dichalcogenide.", "definitions": "A defect counts as named while its guests stay near their sites and no other atom leaves its own by most of a bond. Other defects of the same atoms, such as swaps, weren't searched in full. Charge transition levels are thermodynamic, between the lowest shapes and spins found at each charge, and include the weakly screened energy of charging a sheet in vacuum. Of the band gaps, only the screened hybrid's and G₀W₀'s have that energy too, so a level just beyond another method's edge (a negative depth) can be inside a free sheet's gap. The screened hybrid's depths can be a few tenths of an eV too large, as its gap is mostly wider than G₀W₀'s and lacks spin–orbit coupling. A substrate or a dielectric would narrow the gap, and make donors and acceptors shallower. A carrier spreads over the cell if its mean weight on the outer half of the atoms is over 60% of that on all. A charge that is only such a carrier isn't counted, and a method that doesn't hold a charge has no value for its levels. A defect that is positive at mid-gap acts as a donor, and one that is negative as an acceptor, while a neutral one may still be a deep trap. There two charges are given where a level lies within 0.1 eV, and a neutral defect's spread carrier counts as given up. The screening length is 2π times the in-plane polarisability. One-electron levels are Kohn–Sham eigenvalues above that method's valence band, aligned by the far atoms with no charge correction. They're among the ten bands on either side of the last filled one, less those that spread over the cell. Without spin or spin–orbit coupling each holds two electrons. HSE06's solid reservoirs have r²SCAN+rVV10's cells, which are scaled to its own minimum unless they hold layers, chains or molecules. In a limit that is rich in one of the host's elements, the monolayer sets the other's, and no further compound is considered. A method in which the monolayer is unstable against its elements has no such limits. Heights count from the bent sheet, and nearest atoms are in Å from the defect's middle, with z along the normal. Moments are Hirshfeld's. A small v is a vacancy.", "notes": ["OH_S(0) is counted, in r²SCAN+rVV10 and the runs that start from it, with another shape. There: One O lies 0.34 Å inwards from a site of S, with 1 H at 0.98 Å and 3 Mo at 2.16 Å. One H lies 0.64 Å outwards from a site of S, with 1 O at 0.98 Å.", "OH_S(-1) is counted, in r²SCAN+rVV10 and the runs that start from it, with another shape. There: One O lies 0.21 Å inwards from a site of S, with 1 H at 0.99 Å and 3 Mo at 2.18 Å. One H lies 0.78 Å outwards from a site of S, with 1 O at 0.99 Å.", "At the charge +2, r²SCAN+rVV10 didn't hold a further hole at the defect.", "In r²SCAN+rVV10 the level to the charge -2 lies well inside the conduction band, and isn't listed.", "In HSE06 the charge -1 is stable over less than 0.15 eV, which is within the method's error."], "host_values": {"lattice_constants_Å": {"HSE06": [3.087], "r²SCAN+rVV10": [3.109], "rev-vdW-DF2": [3.107]}, "bonds_in_HSE06_Å": {"Mo–S": [2.37]}, "band_gap_eV": {"HSE06": 2.5, "screened hybrid": 3.01, "r²SCAN+rVV10": 2.03, "rev-vdW-DF2": 1.81, "r²SCAN+rVV10 with spin–orbit coupling": 1.92}, "valence_band_from_the_vacuum_eV": {"HSE06": -6.28, "screened hybrid": -6.58, "r²SCAN+rVV10": -6.1, "rev-vdW-DF2": -6.07, "r²SCAN+rVV10 with spin–orbit coupling": -6.03}, "static_screening_length_in_r²SCAN+rVV10_Å": 41.1, "formation_energy_eV_per_formula_unit": {"HSE06": -2.88, "r²SCAN+rVV10": -2.73, "rev-vdW-DF2": -2.64}}, "formation_energy_when_neutral_eV": {"caution": "Some of these results are doubtful; see the notes after them.", "from O₂ gas, H₂ gas and α-S": {"HSE06": -0.21, "r²SCAN+rVV10": -0.55, "rev-vdW-DF2": -0.51}, "on the two limits": "They are lower bounds, since a guest's own compounds with the host's elements may form first, which can raise them by several eV.", "Mo-rich, with O from O₂ gas and H from H₂ gas": {"HSE06": -1.65, "r²SCAN+rVV10": -1.91, "rev-vdW-DF2": -1.83}, "S-rich, with O from O₂ gas and H from H₂ gas": {"HSE06": -0.21, "r²SCAN+rVV10": -0.55, "rev-vdW-DF2": -0.51}, "notes_on_the_results": {"caution": ["At the charge 0, r²SCAN+rVV10 has another shape or spin than HSE06, and rev-vdW-DF2 starts from that."]}}, "charge_with_the_Fermi_level_at_mid_gap": {"HSE06": "+1", "screened hybrid": "+1", "r²SCAN+rVV10": "+1", "rev-vdW-DF2": "+1"}, "charges_stable_within_the_gap": {"HSE06": [1, 0, -1], "screened hybrid": [1, 0, -1]}, "charge_transition_levels": [{"transition": "(+1/0)", "caution": "Some of these results are doubtful; see the notes after them.", "from_the_vacuum_eV": {"HSE06": -4.68, "screened hybrid": -4.69, "r²SCAN+rVV10": -4.77, "rev-vdW-DF2": -4.92, "r²SCAN+rVV10 with spin–orbit coupling": -4.77}, "above_the_valence_band_eV": {"HSE06": 1.61, "screened hybrid": 1.89, "r²SCAN+rVV10": 1.34, "rev-vdW-DF2": 1.15, "r²SCAN+rVV10 with spin–orbit coupling": 1.26}, "below_the_conduction_band_eV": {"HSE06": 0.89, "screened hybrid": 1.13, "r²SCAN+rVV10": 0.69, "rev-vdW-DF2": 0.66, "r²SCAN+rVV10 with spin–orbit coupling": 0.66}, "notes_on_the_results": {"caution": ["At the charge 0, r²SCAN+rVV10 has another shape or spin than HSE06, and rev-vdW-DF2 starts from that."]}}, {"transition": "(0/-1)", "from_the_vacuum_eV": {"HSE06": -3.83, "screened hybrid": -3.88, "r²SCAN+rVV10": -4.0, "rev-vdW-DF2": -4.16, "r²SCAN+rVV10 with spin–orbit coupling": -4.0}, "above_the_valence_band_eV": {"HSE06": 2.45, "screened hybrid": 2.69, "r²SCAN+rVV10": 2.1, "rev-vdW-DF2": 1.9, "r²SCAN+rVV10 with spin–orbit coupling": 2.03}, "below_the_conduction_band_eV": {"HSE06": 0.05, "screened hybrid": 0.32, "r²SCAN+rVV10": -0.07, "rev-vdW-DF2": -0.09, "r²SCAN+rVV10 with spin–orbit coupling": -0.11}, "notes_on_the_results": {"caution": ["At the charge 0, r²SCAN+rVV10 has another shape or spin than HSE06, and rev-vdW-DF2 starts from that. At the charge -1, r²SCAN+rVV10 has another shape or spin than HSE06, and rev-vdW-DF2 starts from that."]}}], "agreement_of_the_methods": "HSE06, r²SCAN+rVV10 and rev-vdW-DF2 agree on the sign of the formation energy from the elements, and span 0.34 eV, or 62% of the largest. HSE06, screened hybrid, r²SCAN+rVV10 and rev-vdW-DF2 agree on its charge at mid-gap. From the vacuum, the 4 functionals' (+1/0) levels span 0.24 eV, or 10% of HSE06's gap. From the vacuum, the 4 functionals' (0/-1) levels span 0.33 eV, or 13% of HSE06's gap.", "states": [{"charge": 1, "method": "HSE06", "net_spin_μB": 0, "structure": "One O lies 0.42 Å inwards from a site of S, with 1 H at 0.96 Å and 3 Mo at 2.13 Å. One H lies 0.55 Å outwards from a site of S, with 1 O at 0.96 Å.", "Bader_charges_e": ["O -1.22", "H +0.64"], "one_electron_levels_in_the_gap_eV": {"HSE06": ["2.25: empty, 53% on Mo, 38% on S, 6% on H", "2.31 (×2): empty, 66% on Mo, 31% on S"], "r²SCAN+rVV10 with spin–orbit coupling": ["1.67 (×2): empty", "1.73 (×2): empty", "1.78 (×2): empty"]}, "charge_correction_eV": 0.82, "nearest_atoms": ["O 0.00 0.00 1.12", "H 0.00 0.00 2.08", "Mo -1.53 0.88 -0.07", "Mo 1.53 0.88 -0.07", "Mo 0.00 -1.77 -0.07", "S 0.00 0.00 -1.65", "S 3.05 0.00 1.53", "S 1.52 2.64 1.53", "S -1.53 2.64 1.53", "S 1.52 -2.64 1.53", "S -3.05 0.00 1.53", "S -1.52 -2.64 1.53"]}, {"charge": 0, "method": "HSE06", "net_spin_μB": 1, "structure": "One O lies 0.30 Å inwards and 0.16 Å sideways from a site of S, with 1 H at 0.97 Å and 3 Mo at 2.11 (×2) and 2.42 Å. One H lies 0.63 Å outwards and 0.43 Å sideways from a site of S, with 1 O at 0.97 Å.", "largest_moments_μB": ["Mo 0.64", "Mo 0.08", "Mo 0.08", "O 0.07"], "Bader_charges_e": ["O -1.21", "H +0.61"], "one_electron_levels_in_the_gap_eV": {"HSE06": ["1.24: up, filled, 63% on Mo, 27% on S, 8% on O", "2.38: down, empty, 53% on Mo, 41% on S"], "r²SCAN+rVV10 with spin–orbit coupling": ["1.54: filled", "1.78: empty", "1.84: empty"]}, "nearest_atoms": ["O -0.12 0.07 1.24", "H 0.12 -0.07 2.16", "Mo -0.24 -1.62 -0.04", "Mo 1.28 1.01 -0.04", "Mo -1.83 1.06 -0.15", "S 1.28 -2.50 1.55", "S 2.81 0.14 1.55", "S -0.26 0.15 -1.63", "S -1.79 2.77 1.50", "S 1.25 2.79 1.54", "S -3.30 0.17 1.50", "S -1.79 -2.48 1.54", "Mo 2.83 -1.63 -0.02"], "next_states_found": [{"higher_by_eV": {"HSE06": 0.08}, "net_spin_μB": 1, "structure": "One O lies 0.32 Å inwards from a site of S, with 1 H at 0.98 Å and 3 Mo at 2.15 Å. One H lies 0.66 Å outwards from a site of S, with 1 O at 0.98 Å."}]}, {"charge": -1, "method": "HSE06", "net_spin_μB": 0, "structure": "One O lies 0.06 Å inwards and 0.32 Å sideways from a site of S, with 1 H at 0.98 Å and 2 Mo at 2.14 Å. From it, that site's other neighbours are 1 Mo at 2.70 Å. One H lies 0.72 Å outwards and 0.89 Å sideways from a site of S, with 1 O at 0.98 Å.", "Bader_charges_e": ["O -1.15", "H +0.54"], "one_electron_levels_in_the_gap_eV": {"HSE06": ["1.46: filled, 62% on Mo, 29% on S, 6% on O"], "r²SCAN+rVV10 with spin–orbit coupling": ["1.47 (×2): filled"]}, "charge_correction_eV": 0.78, "nearest_atoms": ["O -0.25 0.14 1.48", "H 0.25 -0.14 2.27", "Mo -0.50 -1.40 0.02", "Mo 0.96 1.13 0.02", "S 1.02 -2.36 1.57", "S 2.56 0.29 1.57", "Mo -2.07 1.20 -0.21", "S -2.06 2.89 1.48", "S -3.53 0.34 1.48", "S 0.96 2.94 1.56", "S -2.07 -2.30 1.56", "S -0.49 0.29 -1.65", "Mo 2.57 -1.49 0.00"], "next_states_found": [{"higher_by_eV": {"HSE06": 0.03}, "net_spin_μB": 0, "structure": "One O lies 0.19 Å inwards from a site of S, with 1 H at 0.98 Å and 3 Mo at 2.17 Å. One H lies 0.80 Å outwards from a site of S, with 1 O at 0.98 Å."}, {"higher_by_eV": {"HSE06": 0.15}, "net_spin_μB": 0, "structure": "One O lies 0.52 Å inwards from a site of S, with 3 Mo at 2.03 Å. One H lies 1.00 Å beyond the sheet's outer plane of atoms, leaning from its nearest atom, with 1 S at 1.40 Å. Of the host's atoms, these have drawn apart: Mo–S from 2.37 to 2.87 Å."}]}], "lowest_neutral_shapes_of_the_search": [{"method": "r²SCAN+rVV10, roughly, in the small cell", "above_the_lowest_eV": 0.0, "net_spin_μB": 1, "structure": "One O lies 0.33 Å inwards from a site of S, with 1 H at 0.98 Å and 3 Mo at 2.15 and 2.17 (×2) Å. One H lies 0.65 Å outwards and 0.07 Å sideways from a site of S, with 1 O at 0.98 Å."}, {"method": "r²SCAN+rVV10, roughly, in the small cell", "above_the_lowest_eV": 0.01, "net_spin_μB": 1, "structure": "One O lies 0.33 Å inwards and 0.12 Å sideways from a site of S, with 1 H at 0.97 Å and 3 Mo at 2.13 (×2) and 2.34 Å. One H lies 0.62 Å outwards and 0.34 Å sideways from a site of S, with 1 O at 0.97 Å."}, {"method": "r²SCAN+rVV10, roughly, in the small cell", "above_the_lowest_eV": 0.48, "net_spin_μB": 1, "structure": "One O lies 0.52 Å inwards from a site of S, with 3 Mo at 2.05 Å. One H lies 1.00 Å beyond the sheet's outer plane of atoms, leaning from its nearest atom, with 1 S at 1.39 Å."}], "run_times": ["r²SCAN+rVV10 single point in our DFT code (48 atoms): 12 s on 4 vCPUs (AMD EPYC).", "r²SCAN+rVV10 rough relaxations of the search, up to eight in turn, in our DFT code, 17 runs (49 atoms): 53 to 1,604 s each on 4 vCPUs (AMD EPYC, AMD EPYC 9755, Intel Xeon).", "relaxations with a learned potential, and not DFT (49 atoms): 10 s on one shared H100.", "r²SCAN+rVV10 single point in our DFT code, 5 runs (108 to 109 atoms): 64 to 133 s each on 16 vCPUs (AMD EPYC, AMD EPYC 9755, Intel Xeon, Intel Xeon Platinum 8488C).", "r²SCAN+rVV10 relaxation in our DFT code, 14 runs (109 atoms): 101 to 307 s each on 16 vCPUs (AMD EPYC 9755, Intel Xeon 6975P-C).", "HSE06 single point in our DFT code (108 atoms): 137 s on 16 vCPUs (AMD EPYC).", "HSE06 relaxation in our DFT code, 11 runs (109 atoms): 13 to 32 s each on one H100.", "HSE06 search for a lower electronic state in our DFT code, 5 runs (109 atoms): 39 to 65 s each on one H100.", "r²SCAN+rVV10 search for a lower electronic state in our DFT code, 3 runs (109 atoms): 355 to 504 s each on 16 vCPUs (AMD EPYC 9755).", "screened hybrid single point in our DFT code (108 atoms): 1,983 s on 16 vCPUs (Intel Xeon).", "screened hybrid single point with a search for a lower electronic state in our DFT code, 3 runs (109 atoms): 37 to 89 s each on one H100.", "rev-vdW-DF2 single point in our DFT code (108 atoms): 53 s on 16 vCPUs (Intel Xeon).", "rev-vdW-DF2 relaxation with a search for a lower electronic state in our DFT code, 3 runs (109 atoms): 100 to 338 s each on 16 vCPUs (AMD EPYC 9755, Intel Xeon 6975P-C).", "r²SCAN+rVV10 spin–orbit single point in our DFT code (108 atoms): 14 s on one H100.", "r²SCAN+rVV10 spin–orbit single point with a search for a lower electronic state in our DFT code, 3 runs (109 atoms): 18 to 35 s each on one H100."]}